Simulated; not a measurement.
{"formula": "YSc2GaC", "space_group": "P4/mmm", "property": "orbital make-up of the electronic states", "method": {"name": "r²SCAN, with Löwdin's projections of the states", "program": "our DFT code", "known_error": "In our tests on 61 crystals, our DFT code and VASP agreed within 0.05 eV on a centre and 1 point on a share nine times in ten, but another choice of orbitals often changes a share by 10 to 60% of itself, and typically moves a centre by 0.1 eV, or by 0.3 for an early metal's d and 0.7 for a metal's p."}, "notes": ["Our DFT code projects the states on free atoms' orbitals, made orthogonal by Löwdin's method, and our own script averages over energy, so counts and shares are approximate.", "A shell's centre is the mean energy of the middle 80% of its filled states, over all its element's atoms, and its marks are the means around their 10% and 90% points. Its count includes its share of the bonds, so a formally empty shell has one too.", "Energies are from the Fermi level, and states are counted down to −17 eV. A shell may have gaps between its marks, so its centre is a mean and needn't be a level. Weight in a distant band can pull a mark far out, and the centre too.", "Densities of states are of both spins, and are converged to about 5%, except beside narrow peaks and in dips. Those at the Fermi level are averaged over about 0.1 eV, so beside a steep edge they take in its tail.", "The rest of the states lies in shells that aren't named, such as most elements' outer s, or in no orbital, as between the atoms. Most metals' empty p shells aren't projected on, so their neighbours' counts and shares take in part of that weight.", "The d shells of Y and Sc are wide enough to take in part of the neighbours' states, so their weight in the filled states and at the Fermi level can be too high."], "caution": "The crystal's structure or ground state is in some doubt; see the notes after the results.", "structure": {"cell": {"a": 4.506, "c": 4.808}, "sites": [["Y", "1a", 0, 0, 0], ["Sc", "2e", 0, 0.5, 0.5], ["Ga", "1c", 0.5, 0.5, 0], ["C", "1b", 0, 0, 0.5]], "relaxed_in": "r²SCAN", "starting_structure": "a calculated one from the Alexandria database"}, "values": {"filled_shells": {"Y 4d": {"electrons_per_atom": 2.0, "centre_eV": null, "lower_mark_eV": null, "upper_mark_eV": -0.5}, "Sc 3d": {"electrons_per_atom": 1.7, "centre_eV": -1.77, "lower_mark_eV": null, "upper_mark_eV": -0.5}, "Ga 4s": {"electrons_per_atom": 1.3, "centre_eV": -5.85, "lower_mark_eV": -6.3, "upper_mark_eV": -4.4}, "Ga 4p": {"electrons_per_atom": 2.8, "centre_eV": -1.23, "lower_mark_eV": -3.0, "upper_mark_eV": -0.5}, "C 2p": {"electrons_per_atom": 3.5, "centre_eV": -2.29, "lower_mark_eV": -3.5, "upper_mark_eV": -1.2}}, "states_at_the_fermi_level_per_eV_per_atom": 0.099, "mean_states_per_eV_per_atom_in_ranges_from_the_fermi_level": {"−1.5 to 0 eV": 0.78, "−0.3 to 0 eV": 0.19, "0 to 0.3 eV": 0.16, "0 to 1.5 eV": 0.48}, "shares_at_the_fermi_level_percent": {"Sc 3d": 64, "Y 4d": 22, "Ga 4p": 10, "C 2p": 1, "the rest": 3}, "states_at_the_fermi_level_per_eV_per_atom_of_its_element": {"Y 4d": 0.11, "Sc 3d": 0.16, "Ga 4s": 0.001, "Ga 4p": 0.048, "C 2p": 0.005}}, "ground_state": {"method": "r²SCAN", "program": "our DFT code", "energy_above_hull_meV_per_atom": 26, "magnetic_order": "none"}, "notes_on_the_results": {"notes": ["Part of Y 4d lies far down, among the s bands, which pull its lower mark down to −7.1 eV, and can pull its centre too, which comes out at −2.12 eV, so neither is given as a value.", "Part of Sc 3d lies far down, among the s bands, which pull its lower mark down to −5.9 eV, so that isn't given as a value.", "Within 1.5 eV of the Fermi level the density of states, per eV and atom and averaged over about 0.1 eV, is highest (1.18) at −1.45 eV. It stays above half of that from −1.73 to −0.43 eV, which reaches beyond those 1.5 eV. Within 1.5 eV of the Fermi level it is lowest (0.087) at −0.05 eV.", "The remaining notes are on the crystal's structure and ground state.", "The ground state's bands, in r²SCAN, touch or overlap only slightly, and that functional can close a real gap."]}, "run_times": {"this_property": ["Our DFT code, r²SCAN single point with density of states (5 atoms, 8×8×8 k-mesh, 3,150-point k-mesh for the density of states): 25 s on 4 vCPUs (AMD EPYC)."]}}